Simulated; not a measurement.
{"formula": "C3H3InO6", "space_group": "P6_3", "property": "point defect", "of": {"defect": "N on O's site", "site": ["O", "6c", 0.0196, 0.5775, 0.7601]}, "method": {"name": "HSE06 supercell at one k-point, with the atoms held where r²SCAN+rVV10 left them after a search in PBEsol, and corrected for its size", "program": "VASP 6.6.1, with our DFT code for the band gap and the permittivities, and pydefect 0.10.1 for the correction"}, "notes": ["Charges from +1 to −1 were calculated, in a supercell of 156 atoms whose images lie 12.5 Å apart. There, at one mean-value k-point, away from Γ, VASP relaxed twelve defect structures with PBEsol, and then, with r²SCAN+rVV10, the best at each charge that the defect held. A relaxation stops, often at its first step in the second functional, once it is predicted to gain under 4 meV more in the first or 8 meV in the second, and that gain is counted. One that runs out of steps may have up to 50 meV left. The size correction (after Kumagai and Oba) uses a static permittivity of 4.6 to 5.0 by axis. Of three sites it is on the one that is lowest at a charge of −1, by 0.20 and 0.32 eV in PBEsol. Its other charges were started only there, and on another site its levels may differ. Of the six sites that O has, only three were calculated.", "Only the nearest neighbours are listed, so longer bonds may be left out.", "The remaining notes are on the crystal's structure and ground state.", "The gap in r²SCAN+rVV10 is typically 20 to 30% too narrow, by our tests."], "caution": "Some of these results are doubtful; see the notes after them.", "values": {"host_band_gap_eV": 6.8, "stable_charges": [1, -1], "transition_levels": [{"charges": "+1/-1", "above_valence_band_eV": 3.66, "below_conduction_band_eV": 3.15}]}, "structure": {"cell": {"a": 12.521, "c": 6.734}, "sites": [["In", "6c", 0.0199, 0.3458, 0], ["H", "6c", -0.0148, 0.1419, 0.6744], ["H", "6c", 0.2039, 0.6971, 0.788], ["H", "6c", 0.2197, 0.5382, 0.268], ["C", "6c", 0.0802, 0.2182, 0.6601], ["C", "6c", 0.1251, 0.6066, 0.8239], ["C", "6c", 0.2243, 0.7639, 0.2827], ["O", "6c", 0.0196, 0.5775, 0.7601], ["O", "6c", 0.0477, 0.8485, 0.5531], ["O", "6c", 0.1124, 0.3187, 0.7478], ["O", "6c", 0.1469, 0.5374, 0.9313], ["O", "6c", 0.1555, 0.6815, 0.4043], ["O", "6c", 0.1736, 0.3647, 0.1812]], "relaxed_in": "r²SCAN+rVV10", "starting_structure": "a measured one from the Crystallography Open Database"}, "ground_state": {"method": "r²SCAN+rVV10", "program": "our DFT code", "energy_above_hull_meV_per_atom": 130, "magnetic_order": "none"}, "notes_on_the_results": {"notes": ["VASP then ran HSE06 on three of the defect's structures and on the perfect cell, with the atoms held. Those are the states that were stable in r²SCAN or might become so, and the hybrid hasn't tested any other charge. The valence-band top is the perfect cell's highest level, moved by r²SCAN's step from its k-point to the true top, and the gap of 6.8 eV is HSE06's by our DFT code.", "As the Fermi level rises through the gap, the defect's charge goes from +1 to −1. (+1/−1) lies 3.66 eV above the valence-band top and 3.15 eV below the conduction-band bottom. It takes more than one electron at once (negative U), and there the charge 0 lies 0.24 eV higher.", "Counting from the valence-band top, the study from r²SCAN+rVV10's energies, in the same gap, has (+1/−1) at 3.57 eV.", "At a charge of −1, it has 1 C at 1.30 Å, where O had 1 C at 1.26 Å, and lies 0.5 Å off the site. At a charge of +1, it has 1 H at 1.12 Å and 1 C at 1.22 Å, where O had 1 C at 1.26 Å, and lies 1.0 Å off the site, and one H atom has moved 1.6 Å off its site.", "At a charge of +1, HSE06 leaves a force of 1.4 eV/Å, net of any in the perfect cell, on an atom, so that state might gain up to some tenths of an eV by relaxing.", "HSE06 often makes so wide a gap too narrow, by a few tenths of an eV or, in the widest, by over 2 eV, so levels may lie further from one edge or both than is given, and one just inside the true gap may be missed."], "on_the_method": {"known_error": "Only two deep acceptors' levels were checked, which were 0.06 and 0.13 eV deeper than measured."}}, "run_times": {"this_property": ["Our DFT code, r²SCAN single point, 2 runs (78 atoms): 17 s (16 k-points) and 25 s (54 k-points) on 16 vCPUs.", "Our DFT code, r²SCAN single point with band energies, 3 runs (78 atoms): from 13 s (16 k-points, bands at 3 k-points) to 29 s (16 k-points, bands at 28 k-points) on 16 vCPUs (AMD EPYC), summing to 61 s.", "Our DFT code, HSE06 single point (78 atoms, 12 k-points): 3.9 min on 32 vCPUs (Intel Xeon).", "Our DFT code, r²SCAN DFPT Γ-point phonons, permittivity and Born charges with their ground state (78 atoms, 16 k-points, further k-points of its own for the field's response): 7.1 min on 16 vCPUs (AMD EPYC).", "pydefect, finite-size charge corrections, 15 runs: 2 to 4 s each on 4 vCPUs, summing to 39 s.", "Its runs, timed or not, include those on the perfect crystal, and the semilocal search for the defect's structures."]}}